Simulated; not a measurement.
{"formula": "CaB2C6", "space_group": "Fmm2", "property": "Pockels effect", "method": {"name": "r²SCAN perturbation theory for χ⁽²⁾, the Raman tensors, the Born charges and the vibrations at Γ, in a clamped cell at 0 K and at low optical frequency", "program": "The DFT code, with our own scripts for combining those by Veithen, Gonze and Ghosez's formula", "known_error": "In our tests on three crystals whose gaps in r²SCAN are under 1.5 eV, CdSe's r was 0.9 times the measured one, GaAs's 1.4 times, and CuCl's had the wrong sign."}, "notes": ["r is in Voigt's notation, with x, y and z along a, b and c. Symmetry gives the entries that aren't listed, and all change sign in the inverted crystal.", "Each largest value is over all polarisations of the light and directions of the field. The field's sense, which isn't given, is the one that makes r positive, and its parts' signs follow that.", "A field E changes the refractive index n by −n³rE/2.", "A direction in square brackets is a lattice vector's."], "structure": {"cell": {"a": 5.145, "b": 8.849, "c": 9.01}, "sites": [["Ca", "4a", 0, 0, 0], ["B", "8c", 0, 0.2422, 0.336], ["C", "8b", 0.25, 0.25, 0.0841], ["C", "8b", 0.25, 0.25, 0.4234], ["C", "8c", 0, 0.2483, 0.1648]], "relaxed_in": "r²SCAN", "starting_structure": "a calculated one from the Materials Project"}, "values": {"largest_r_pm_per_V": 13.9, "largest_n3r_pm_per_V": 661, "largest_n3r_over_the_permittivity_along_the_field_pm_per_V": 41.1, "of_the_largest_r": {"light_polarised": "along c", "field": "along c", "electrons_part_pm_per_V": 13.3, "ions_part_pm_per_V": 0.59, "clamped_permittivity_along_the_field": 16.6, "vibrations_that_give_most": [{"frequency_cm-1": 1400, "part_pm_per_V": 1.47, "kinetic_energy": "82% on C and 18% on B"}, {"frequency_cm-1": 129, "part_pm_per_V": -0.86, "kinetic_energy": "69% on Ca and 24% on C"}]}, "of_the_largest_n3r": {"light_polarised": "at θ = 43° from z and φ = 0° from x", "field": "at θ = 81° from z and φ = 180° from x", "refractive_index": 3.655, "r_pm_per_V": 13.5, "electrons_part_pm_per_V": 11.4, "ions_part_pm_per_V": 2.12, "vibrations_that_give_most": [{"frequency_cm-1": 1424, "part_pm_per_V": 0.95, "kinetic_energy": "55% on C and 45% on B"}, {"frequency_cm-1": 1164, "part_pm_per_V": 0.91, "kinetic_energy": "95% on C"}]}, "of_the_largest_n3r_over_the_permittivity": {"light_polarised": "along c", "field": "along [011]", "refractive_index": 3.587, "r_pm_per_V": 9.88, "electrons_part_pm_per_V": 9.46, "ions_part_pm_per_V": 0.42, "clamped_permittivity_along_the_field": 11.1, "vibrations_that_give_most": [{"frequency_cm-1": 1400, "part_pm_per_V": 1.05, "kinetic_energy": "82% on C and 18% on B"}, {"frequency_cm-1": 129, "part_pm_per_V": -0.61, "kinetic_energy": "69% on Ca and 24% on C"}]}, "r_pm_per_V": {"r33": 13.9, "r51": -13.4, "r13": -12.0, "r23": 1.54, "r42": 0.5}, "electrons_parts_pm_per_V": {"r33": 13.3, "r51": -11.2, "r13": -10.3, "r23": 1.34, "r42": 0.37}, "ions_parts_pm_per_V": {"r33": 0.59, "r51": -2.22, "r13": -1.66, "r23": 0.2, "r42": 0.13}, "refractive_indices_for_light_polarised": {"along a": 3.74, "along b": 1.876, "along c": 3.587}}, "ground_state": {"method": "r²SCAN", "program": "dft", "energy_above_hull_meV_per_atom": 42, "magnetic_order": "none"}, "notes_on_the_results": {"notes": ["The electrons' response keeps r²SCAN's own gap, which is about 1.0 eV on its k-mesh, though a mesh can miss the band edges. The cell is clamped, as above its acoustic resonances, so the part that a piezoelectric strain adds is left out.", "The remaining notes are on the crystal's structure and ground state.", "At its size, the gap in r²SCAN is typically 20 to 40% too narrow, by our tests, and can be under half the real one."]}, "run_times": {"this_property": ["r²SCAN DFPT Raman tensors and χ⁽²⁾ with their ground state (9 atoms, 5×5×5 k-mesh, 10×10×10 k-mesh for the density and further k-points of its own for the field's response): 9.6 min on 16 vCPUs (Intel Xeon).", "r²SCAN DFPT Γ-point phonons, permittivity and Born charges with their ground state (9 atoms, 360 k-points, 1,080-point k-mesh for the density and further k-points of its own for the field's response): 4.4 min on 4 vCPUs (Intel Xeon Platinum 8488C).", "Together these used 2.8 vCPU-hours."]}}